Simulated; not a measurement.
{"formula": "Fr2RbLaF6", "space_group": "Fm-3m", "property": "band gap", "method": {"name": "HSE06, without phonons or spin–orbit coupling, but for the values that name the coupling", "program": "dft"}, "notes": ["The change that spin–orbit coupling makes to the gap is from HSE06 made self-consistent with it.", "The remaining notes are on the crystal's structure and ground state.", "Nearly all the compounds of Fr from which the hull is built are copies of like elements' compounds, so a missing competing phase is likelier than usual."], "structure": {"cell": {"a": 9.98}, "sites": [["Fr", "8c", 0.25, 0.25, 0.25], ["Rb", "4a", 0, 0, 0], ["La", "4b", 0.5, 0.5, 0.5], ["F", "24e", 0.2681, 0, 0]], "relaxed_in": "r²SCAN", "starting_structure": "a guess, made by putting other elements into another crystal's structure, with its cell estimated from like compounds, by learned potentials and a fit to DFT's volumes"}, "values": {"band_gap_eV": 7.4, "gap_type": "direct", "valence_top_at": "Γ", "conduction_bottom_at": "Γ", "least_direct_gap_eV": 7.4, "band_gap_with_spin_orbit_eV": 7.28, "least_direct_gap_with_spin_orbit_eV": 7.28}, "ground_state": {"method": "r²SCAN", "program": "dft", "energy_above_hull_meV_per_atom": 32, "band_gap_eV": 6.26, "band_gap_with_spin_orbit_eV": 6.16, "magnetic_order": "none"}, "notes_on_the_results": {"on_the_method": {"known_error": "In our tests on 19 halides to which it gave over 6 eV, HSE06 was 2 eV narrower than the measured gap on average."}}, "run_times": {"this_property": ["HSE06 single point with band energies (10 atoms, 3×3×3 k-mesh, bands at 3 k-points): 12 s on 16 vCPUs (Intel Xeon).", "HSE06 single point (10 atoms, 16 k-points): 10 s on 16 vCPUs (Intel Xeon).", "HSE06+SOC single point (10 atoms, 16 k-points): 64 s on 32 vCPUs (Intel Xeon).", "Together these used 40 vCPU-minutes."]}}